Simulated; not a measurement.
{"formula": "EuZnIO6", "space_group": "P312", "property": "electric field gradients and quadrupole couplings", "method": {"name": "r²SCAN", "program": "dft", "known_error": "In our tests on 74 crystals, none a known magnet or with a U, 83 quadrupole couplings lay typically 10% from the measured ones, but small ones can be far off, and in four salts with nearly degenerate d orbitals Fe's Mössbauer splittings were mostly 1.6 to 3 times too large."}, "notes": ["The gradients are for atoms at rest. Vzz is the tensor's principal value of largest size. A coupling is the size of eQVzz/h, for the isotope's tabulated quadrupole moment Q (Stone, IAEA, INDC(NDS)-0833, 2021).", "Spin–orbit coupling is left out, which can move the gradients at and beside Eu and I. In our tests it moved some heavy elements' by next to nothing, and Bi's in Bi₂Se₃ by over half.", "The gradients are those of the magnetic state, whose order, uneven filling of the orbitals or slight distortion can give a site a gradient or an asymmetry that the structure's symmetry forbids. Where it makes a site's atoms differ, the largest is given. An NQR line leaves out the hyperfine field of that order, which would split it.", "The remaining notes are on the crystal's structure and ground state.", "r²SCAN puts Eu's filled 4f levels too high, which narrows the gap of a compound of divalent Eu or closes it, and its volume can be 5% too small. It also binds trivalent Eu too weakly, by about 0.6 eV for each Eu atom beyond its usual error, in our test against measurement.", "Beside the open 4f shell of trivalent Ce, Eu or Yb, the gap in r²SCAN usually opens at the 4f levels, and was 4 to 8 times too narrow in our tests on five oxides.", "r²SCAN can choose the wrong magnetic order, or give one to a crystal that really has none."], "caution": "The crystal's structure or ground state is in some doubt; see the notes after the results.", "values": {"sites": {"Eu": {"Vzz_1e21_V_per_m2": null}, "Zn": {"Vzz_1e21_V_per_m2": 2.4, "asymmetry": 0.07, "isotope": "67Zn", "quadrupole_coupling_size_MHz": 7.08, "highest_NQR_line_MHz": 2.12}, "I": {"Vzz_1e21_V_per_m2": -0.67, "asymmetry": 0.71, "Vzz_axis": "at 15° to its shortest bond (to O)", "isotope": "127I", "quadrupole_coupling_size_MHz": 11.1, "highest_NQR_line_MHz": 3.09}, "O": {"Vzz_1e21_V_per_m2": 13.8, "asymmetry": 0.4, "isotope": "17O", "quadrupole_coupling_size_MHz": 8.52, "highest_NQR_line_MHz": 2.48}}}, "structure": {"cell": {"a": 5.205, "c": 4.961}, "sites": [["Eu", "1a", 0, 0, 0], ["Zn", "1d", "1/3", "2/3", 0.5], ["I", "1f", "2/3", "1/3", 0.5], ["O", "6l", 0.377, 0.0291, 0.716]], "relaxed_in": "r²SCAN", "starting_structure": "a guess, made by putting other elements into another crystal's structure, and relaxing or resizing it with learned potentials"}, "ground_state": {"method": "r²SCAN", "program": "dft", "energy_above_hull_meV_per_atom": 0, "magnetic_order": "ferromagnetic"}, "notes_on_the_results": {"notes": ["In 10²¹ V/m², Vzz comes out as −6.9 (asymmetry 0.37) at Eu. That isn't given as a value, since the f shell isn't half full, and this calculation can't be relied on for which of its orbitals are filled.", "By Löwdin's projections, I's p orbital along the axis of Vzz holds 0.83 electrons, and the two across it 0.82 each on average. These counts move charge from anions to cations, so they compare only between sites with like neighbours, and to about 0.03 electron. In our tests an imbalance of under 0.2 electron followed the gradient poorly.", "The remaining notes are on the crystal's structure and ground state.", "Its Eu has a moment of about 6 μB, which marks it as trivalent, or nearly so. The real trivalent ion has no moment in its ground state, since its orbital moment, which is left out here, cancels its spin. r²SCAN also puts its one empty majority-spin 4f level at or just above the Fermi level, which closes any real gap or makes it far too narrow.", "A distortion to a lower symmetry strains the crystal by up to 0.6% and shifts atoms by up to 0.01 Å, which is averaged out in the structure that is given."]}, "run_times": {"this_property": ["r²SCAN single point with electric field gradients (9 atoms, 320 k-points, spin-polarised): 44 s on 16 vCPUs (AMD EPYC).", "r²SCAN single point (9 atoms, 320 k-points, spin-polarised): 64 s on 16 vCPUs (AMD EPYC).", "Together these used 29 vCPU-minutes."]}}